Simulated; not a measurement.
{"formula": "C2H6N4O4PRb", "space_group": "Fdd2", "property": "relaxed structure and formation energy", "method": {"name": "r²SCAN+rVV10", "program": "dft", "known_error": "On molecular and organic crystals with hydrogen in our tests, none with a Hubbard U, it put 14 formation energies 0.1 eV per atom below their measured enthalpies, and made volumes 5% too small, on average. Its competing phases and elements may have used any of our builds. Put on one zero, their energies agreed within 0.13 meV per atom in nine of ten, but about one magnetic run in fifty ended in another state."}, "notes": ["A learned potential took the relaxation's first steps, and DFT finished it. No distortion of lower symmetry was looked for, except any that an order of spins or orbitals brings, so the crystal may be unstable against one.", "The hull is built from a list of measured and predicted phases of these elements, in the same method. Most of those were relaxed by a learned potential and then loosely by DFT, which in a few left the potential's cell as it was.", "The formation energy leaves out zero-point energy, which matters with so much hydrogen, and in our tests those of compounds rich in N–H bonds lay 0.06 to 0.19 eV per atom below their measured enthalpies.", "The groups are judged by their atoms' distances, and leave out bonds to metals.", "A label such as O1 counts that element's sites, in the structure's order.", "Our list of phases has no other structure of this formula, so none was compared.", "The gap in r²SCAN+rVV10 is typically 20 to 30% too narrow, by our tests."], "values": {"formation_energy_eV_per_atom": -0.999, "energy_above_hull_meV_per_atom": 21, "cohesive_energy_eV_per_atom": 4.58, "band_gap_eV": 5.93, "gap_is_direct": true, "least_direct_gap_eV": 5.93, "density_g_per_cm3": 2.41, "volume_Å3_per_atom": 10.22, "magnetic_order": "none", "covalent_groups_of_non_metals_per_formula_unit": {"C2H6N4O4P": 1}, "dimensions_of_bonding": 3, "is_polar": true, "nearest_neighbours_Å": {"N–H": 1.01, "C–O": 1.25, "P–O": 1.5, "Rb–O": 2.89}, "neighbours": {"Rb": "8 O at 2.89 to 3.09 Å [distorted RbO₈ cube]", "C": "1 O at 1.25 Å and 2 N at 1.34 and 1.37 Å", "P": "2 O at 1.50 Å (121° apart) and 2 N at 1.69 Å", "O1": "1 C at 1.25 Å and 2 Rb at 2.89 and 2.99 Å", "O2": "1 P at 1.50 Å and 2 Rb at 3.00 and 3.09 Å", "N1": "2 H at 1.01 and 1.02 Å (119° apart) and 1 C at 1.34 Å", "N2": "1 H at 1.02 Å, 1 C at 1.37 Å and 1 P at 1.69 Å (C–N–P 130°)", "H1": "1 N at 1.01 Å, facing 1 O at 2.09 Å (N–H···O 133°)", "H2 and H3": "1 N at 1.02 Å, facing 1 O at 1.86 to 1.89 Å (N–H···O 169 to 171°)"}, "lowest_mixture_of_other_formulas": [{"formula": "(NH4)7(HPO4)2(PO4)", "space_group": "P2_1", "share_of_atoms": 0.321, "formation_energy_eV_per_atom": -1.047, "structure_is_from": "the Materials Project"}, {"formula": "Rb3H3P2O8", "space_group": "C2/m", "share_of_atoms": 0.296, "formation_energy_eV_per_atom": -2.116, "structure_is_from": "OQMD"}, {"formula": "C3H6N6", "space_group": "P2_1/c", "share_of_atoms": 0.232, "formation_energy_eV_per_atom": -0.23}, {"formula": "N2", "space_group": "P4_2/mnm", "share_of_atoms": 0.086, "formation_energy_eV_per_atom": -0.047, "structure_is_from": "the Materials Project"}, {"formula": "C", "share_of_atoms": 0.065}], "energy_above_that_mixture_meV_per_atom": 21}, "structure": {"cell": {"a": 10.609, "b": 12.538, "c": 11.061}, "sites": [["Rb", "8a", 0, 0, -0.0008], ["C", "16b", 0.0845, 0.1375, 0.7157], ["P", "8a", 0, 0, 0.3196], ["O", "16b", 0.0129, 0.3608, 0.2801], ["O", "16b", 0.0295, 0.1008, 0.253], ["N", "16b", 0.0984, 0.2978, 0.9512], ["N", "16b", 0.1247, 0.229, 0.6607], ["H", "16b", 0.0312, 0.2929, 0.8866], ["H", "16b", 0.0715, 0.2941, 0.6839], ["H", "16b", 0.1113, 0.4792, 0.2317]], "relaxed_in": "r²SCAN+rVV10", "before_relaxation": {"source": "a calculated one from the Materials Project", "space_group": "Fdd2", "cell": {"a": 10.677, "b": 12.945, "c": 11.648}, "sites": [["Rb", "8a", 0, 0, 0], ["C", "16b", 0.0861, 0.1399, 0.7137], ["P", "8a", 0, 0, 0.3229], ["O", "16b", 0.0131, 0.3615, 0.2737], ["O", "16b", 0.0307, 0.0981, 0.2591], ["N", "16b", 0.0928, 0.3042, 0.9518], ["N", "16b", 0.1249, 0.2295, 0.6613], ["H", "16b", 0.0276, 0.3005, 0.8879], ["H", "16b", 0.072, 0.2932, 0.6833], ["H", "16b", 0.1158, 0.4869, 0.2276]]}}, "notes_on_the_results": {"notes": ["Through its 1 O and 2 N, C shares a corner with 1 P. Through its 2 O and 2 N, P shares corners with 2 C. That count leaves out Rb.", "The formation energy is relative to bcc Rb, graphite, black P (measured enthalpies usually start from red P or else from white P, which lies higher), O₂ molecules, N₂ molecules and H₂ molecules.", "The relaxed crystal is itself among the listed phases, one from the Materials Project, and the Materials Project or the COD lists a sample in its space group.", "No moments survive from a start with parallel spins.", "The band gap is direct, at a point near k = (0, 0, 0.81). Here k is in the reciprocal axes of the conventional cell."]}, "run_times": {"relaxation_and_ground_state": ["The learned potential PET-MAD, first guess at the structure, which DFT may not use (36 atoms): 18 s on 4 vCPUs (AMD EPYC).", "r²SCAN+rVV10 single point, 2 runs (36 atoms): 12 s (3×3×3 k-mesh, spin-polarised) and 15 s (5×5×5 k-mesh) on 16 vCPUs (AMD EPYC).", "r²SCAN+rVV10 relaxation (36 atoms, 3×3×3 k-mesh, 8 steps): 14 s on 16 vCPUs (AMD EPYC).", "r²SCAN+rVV10 single point with band energies, 3 runs (36 atoms, 3×3×3 k-mesh): from 11 s (bands at 21 k-points) to 14 s (bands at 30 k-points) on 16 vCPUs (AMD EPYC), summing to 38 s.", "Together these used 22 vCPU-minutes."]}}